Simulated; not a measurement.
{"formula": "Cu3MnSe2S2", "space_group": "Cmm2", "property": "Bader charges", "method": {"name": "r²SCAN, with Bader's analysis of the density", "program": "our DFT code", "known_error": "In our tests on over 100 crystals, our DFT code's and VASP's mean charges of an element differed by 0.01 e in the median, and by about 0.3 e at most, in perchlorates, where our DFT code's match a calculation with all the electrons."}, "notes": ["A Bader charge is not an oxidation state: in a salt it's usually smaller, and in an alloy it also counts how the atoms share the space.", "Our own script averages the atoms' charges, and gives any maximum of the density on a bond between two like atoms of a non-metal or metalloid to those atoms.", "The remaining notes are on the crystal's structure and ground state.", "r²SCAN can choose the wrong magnetic order, or give one to a crystal that really has none."], "caution": "The crystal's structure or ground state is in some doubt; see the notes after the results.", "structure": {"cell": {"a": 7.626, "b": 7.935, "c": 5.511}, "sites": [["Cu", "2a", 0, 0, 0], ["Cu", "4c", 0.25, 0.25, 0.4804], ["Mn", "2a", 0, 0, 0.4924], ["Se", "4d", 0.2503, 0, 0.7342], ["S", "4e", 0, 0.2244, 0.2602]], "relaxed_in": "r²SCAN", "starting_structure": "a calculated one, made by putting other elements into a structure from the Materials Project or the Crystallography Open Database and relaxing it with the learned potential PET-OMat"}, "values": {"mean_charges_e": {"Cu": 0.52, "Mn": 1.03, "Se": -0.56, "S": -0.73}, "mean_basin_volumes_Å3": {"Cu": 14.0, "Mn": 10.3, "Se": 30.5, "S": 26.7}}, "ground_state": {"method": "r²SCAN", "program": "our DFT code", "energy_above_hull_meV_per_atom": 45, "magnetic_order": "antiferromagnetic"}, "notes_on_the_results": {"notes": ["The remaining notes are on the crystal's structure and ground state.", "In its magnetic order, a distortion strains the crystal by up to 0.2%, which is averaged out in the structure that is given.", "Calculated moments can open a gap as narrow as this crystal's in one that is really a metal, as r²SCAN's do in TaSe₂, though a real gap may also be wider."]}, "run_times": {"this_property": ["Our DFT code, r²SCAN single point with Bader charges (16 atoms, 320 k-points, spin-polarised): 5.0 min on 16 vCPUs (AMD EPYC)."]}}